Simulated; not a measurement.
{"formula": "Ca2CuRuO6", "space_group": "C2", "property": "Mössbauer parameters", "of": {"nucleus": "99Ru"}, "method": {"name": "r²SCAN", "program": "dft", "known_error": "In our tests its isomer shifts missed 11 measured ones by 0.06 mm/s on average, of a range of 1.9."}, "notes": ["The parameters are for atoms at rest. Velocities are for the γ ray of 89.4 keV. They are calculated without the U, on the structure and in the magnetic order that r²SCAN+U gave. The coupling is eQVzz, for the excited level's tabulated quadrupole moment Q of +231 mb (Stone, IAEA, INDC(NDS)-0833, 2021).", "The hyperfine field rests on the calculated magnetic order, leaves out its orbital and dipolar parts, which can be as large, and isn't given as a value. In our tests on two oxides, with parallel spins, it was 0.9 and 2.9 times the measured one.", "The isomer shift is against Ru metal, from the density at the nucleus by a straight line that is fitted to the measured shifts of 11 sites. Four of those are complex ions, which we calculated in salts of our own choice. We haven't compared this nucleus's calculated couplings with measured ones.", "The gradients are those of the magnetic state, whose order, uneven filling of the orbitals or slight distortion can give a site a gradient or an asymmetry that the structure's symmetry forbids.", "The gradient at Ru depends on how its open d shell is filled, which spin–orbit coupling, left out here, can change. In our tests on four salts of Fe with nearly degenerate d orbitals, the splittings were mostly 1.6 to 3 times too large.", "The remaining notes are on the crystal's structure and ground state.", "The crystal's structure is within 0.1 Å of space group C2/m.", "r²SCAN+U can choose the wrong magnetic order, or give one to a crystal that really has none."], "caution": "The crystal's structure or ground state is in some doubt; see the notes after the results.", "structure": {"cell": {"a": 9.292, "b": 5.403, "c": 5.479, "beta": 125.62}, "sites": [["Ca", "4c", 0.2502, 0, 0.2639], ["Cu", "2a", 0, 0.4973, 0], ["Ru", "2b", 0, 0.9966, 0.5], ["O", "4c", 0.0549, 0.2445, 0.3131], ["O", "4c", 0.0558, 0.7503, 0.3104], ["O", "4c", 0.2453, 0.9896, 0.8424]], "relaxed_in": "r²SCAN+U (U = 3 eV on Cu)", "starting_structure": "a calculated one from the Alexandria database"}, "values": {"sites": {"Ru": {"isomer_shift_mm_per_s": 0.14, "quadrupole_coupling_mm_per_s": 0.21, "Vzz_1e21_V_per_m2": 2.73, "asymmetry": 0.16, "Vzz_axis": "towards a neighbouring O", "contact_hyperfine_field_T": null}}}, "ground_state": {"method": "r²SCAN+U", "program": "dft", "energy_above_hull_meV_per_atom": 56, "magnetic_order": "ferrimagnetic"}, "notes_on_the_results": {"notes": ["At Ru the calculation gives a contact hyperfine field of −51.8 T, counted as positive along the crystal's net spin moment.", "By Löwdin's projections, Ru's d orbitals hold 5.96 electrons, and dxy + dx²−y² − (dxz + dyz)/2 − dz² is +0.04, with z along the axis of Vzz. These counts move charge from anions to cations, so they compare only between sites with like neighbours, and to about 0.03 electron. A positive imbalance makes Vzz more positive, but uneven p orbitals, which aren't counted, often outweigh it.", "The remaining notes are on the crystal's structure and ground state.", "The electrons with a U may settle in several states, and this is the lowest that a search found in this cell.", "The crystal comes out as a metal with its U, which suits insulators: a U favours moments, and an order of charges or orbitals that would open a gap can be missed.", "The ground state leaves out spin–orbit coupling, which is strong on Ru, and can change or remove the moments, and with them the order and any gap."]}, "run_times": {"this_property": ["r²SCAN single point (10 atoms, 72 k-points, spin-polarised): 30 s on 4 vCPUs (Intel Xeon).", "r²SCAN single point, 2 runs (10 atoms, 9×9×9 k-mesh, spin-polarised): 77 to 89 s each on 16 vCPUs (Intel Xeon).", "r²SCAN single point with electric field gradients, 2 runs (10 atoms, spin-polarised): 91 s (12×12×12 k-mesh) and 4.7 min (15×15×15 k-mesh) on 16 vCPUs.", "Together these used 2.4 vCPU-hours."]}}